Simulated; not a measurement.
{"formula": "TaPd5Au2", "space_group": "I4/mmm", "property": "Mössbauer parameters", "of": {"nucleus": "197Au"}, "method": {"name": "r²SCAN", "program": "dft", "known_error": "Those of linear gold(I) were 11 to 38% too small, and those of square-planar gold(III) up to 1.9 mm/s off, most of all where the measured one is near zero."}, "notes": ["Spin–orbit coupling is left out, which can move the gradients at and beside Ta and Au. In our tests it moved some heavy elements' by next to nothing, and Bi's in Bi₂Se₃ by over half."], "values": {"sites": {"Au": {"isomer_shift_mm_per_s": null, "quadrupole_splitting_mm_per_s": 0.19, "Vzz_1e21_V_per_m2": 1.75, "asymmetry": 0, "Vzz_axis": "along c"}}}, "structure": {"cell": {"a": 3.993, "c": 15.794}, "sites": [["Ta", "2a", 0, 0, 0], ["Pd", "2b", 0, 0, 0.5], ["Pd", "8g", 0, 0.5, 0.1176], ["Au", "4e", 0, 0, 0.2543]], "relaxed_in": "r²SCAN", "starting_structure": "a calculated one from the Alexandria database"}, "ground_state": {"method": "r²SCAN", "program": "dft", "energy_above_hull_meV_per_atom": 0, "magnetic_order": "none"}, "notes_on_the_results": {"notes": ["The parameters are for atoms at rest. Velocities are for the γ ray of 77.3 keV. The splitting has the sign of eQVzz, for the ground level's tabulated quadrupole moment Q of +547 mb (Stone, IAEA, INDC(NDS)-0833, 2021).", "At Au the isomer shift comes out as +0.70 mm/s.", "By Löwdin's projections in the DFT code, Au's d orbitals hold 9.75 electrons, and dxy + dx²−y² − (dxz + dyz)/2 − dz² is 0.00, with z along the axis of Vzz. These counts move charge from anions to cations, so they compare only between sites with like neighbours, and to about 0.03 electron. A positive imbalance makes Vzz more positive, but uneven p orbitals, which aren't counted, often outweigh it.", "The isomer shift is against a source in Pt, from the density at the nucleus by a straight line that is fitted to the measured shifts of 12 sites. It misses those by nearly a fifth of their range, so the shift isn't given as a value."]}, "run_times": {"this_property": ["r²SCAN single point with electric field gradients (8 atoms, 3,087 k-points): 80 s on 4 vCPUs (Intel Xeon).", "r²SCAN single point with electric field gradients on a coarser k-mesh as a check (8 atoms, 1,600 k-points): 49 s on 4 vCPUs (Intel Xeon).", "r²SCAN single point (8 atoms, 800 k-points): 25 s on 4 vCPUs (AMD EPYC).", "Together these used 10 vCPU-minutes."]}}